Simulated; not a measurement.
{"formula": "RbInSnCl4", "space_group": "I4mm", "property": "band gap", "method": {"name": "HSE06, without phonons or spin–orbit coupling, but for the values that name the coupling", "program": "dft", "known_error": "In our tests on 31 oxides and halides of Zn, Cd, Ga, In, Ge, Sn or Sb, HSE06's gap was nearly always narrower than the measured one, by 0.55 eV on average."}, "notes": ["The change that spin–orbit coupling makes to the gap is from HSE06 made self-consistent with it.", "If this is a halide perovskite, its gap with the coupling is far too narrow: in our tests by 0.5 eV with germanium, and in static cubic cells by 1.1 to 2.1 with tin and 1.5 with lead.", "Coordinates of k are in the reciprocal axes of the conventional cell."], "values": {"band_gap_eV": 2.06, "gap_type": "direct", "valence_top_at": "zone-boundary point k = (0.5, 0.5, 0.5)", "conduction_bottom_at": "zone-boundary point k = (0.5, 0.5, 0.5)", "least_direct_gap_eV": 2.06, "band_gap_with_spin_orbit_eV": 1.84, "least_direct_gap_with_spin_orbit_eV": 1.84}, "structure": {"cell": {"a": 5.479, "c": 16.028}, "sites": [["Rb", "2a", 0, 0, 0], ["In", "2a", 0, 0, 0.2797], ["Sn", "2a", 0, 0, 0.637], ["Cl", "2a", 0, 0, 0.4466], ["Cl", "2a", 0, 0, 0.8009], ["Cl", "4b", 0, 0.5, 0.1288]], "relaxed_in": "r²SCAN+rVV10", "starting_structure": "a calculated one from the Alexandria database"}, "ground_state": {"method": "r²SCAN+rVV10", "program": "dft", "energy_above_hull_meV_per_atom": 141, "band_gap_eV": 1.68, "band_gap_with_spin_orbit_eV": 1.47, "magnetic_order": "none"}, "notes_on_the_results": {"notes": ["The conduction bands are as low at the zone-boundary point k = (0.5, 0.5, 0), to within 0.01 eV."]}, "run_times": {"this_property": ["HSE06 single point with band energies, 2 runs (7 atoms): 8 s (3×3×3 k-mesh, bands at 2 k-points) and 19 s (75 k-points, bands at 4 k-points) on 16 vCPUs.", "HSE06+SOC single point with band energies (7 atoms, 3×3×3 k-mesh, bands at 2 k-points): 53 s on 16 vCPUs (AMD EPYC).", "Together these used 21 vCPU-minutes."]}}